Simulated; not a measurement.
{"formula": "La2Rh5Sb2", "space_group": "P4/mmm", "property": "optical response and colour of a metal", "method": {"name": "r²SCAN", "program": "dft", "known_error": "In our tests on 21 metals, its reflectance near 633 nm missed the measured one by 4 percentage points in the median, but by 19 to 28 in copper, TiN and AuAl₂, and in an earlier test by 38 in VN."}, "notes": ["The spectrum is that of independent particles, without local fields or spin–orbit coupling. The free electrons' damping isn't calculated, but taken as 0.1 eV. The transitions between bands are smeared by 0.1 eV, and their lifetimes, which would smooth peaks and dips, are left out.", "A reflectance is a flat surface's at normal incidence, and the colour is that of its mirror reflection in daylight. They and ε are means over polarisations. The film is free-standing and has that mean ε, and the sunlight is AM1.5G. The sphere is far smaller than the wavelength, and a value for a range is a mean over photon energy.", "r²SCAN misplaces the f levels of La, so the transitions from or to them are unreliable.", "The lowest plasmon is taken as the first energy at which ε₁ rises through zero with an ε₂ under 2, or under 5 if that zero is sharp. The strongest peak of energy loss can lie far higher. Over 8 eV ε₁ often grazes zero, so the plasmon can be many eV wide, and another zero could have counted. Its energy hasn't been tested against measurement."], "structure": {"cell": {"a": 4.477, "c": 9.121}, "sites": [["La", "1a", 0, 0, 0], ["La", "1b", 0, 0, 0.5], ["Rh", "1c", 0.5, 0.5, 0], ["Rh", "4i", 0, 0.5, 0.2144], ["Sb", "2h", 0.5, 0.5, 0.3384]], "relaxed_in": "r²SCAN", "starting_structure": "a guess, made by putting other elements into a known structure and scaling its cell"}, "values": {"unscreened_plasma_energy_of_free_electrons_eV": 3.25, "polarisation_of_plasmon_and_onset": "none, as they are those of the mean ε", "lowest_plasmon_eV": 12.01, "interband_onset_eV": null, "reflectance_percent": {"450 nm": 49, "550 nm": 52, "633 nm": 56, "650 nm": 56}, "permittivity_at_633_nm": {"ε1": -3.3, "ε2": 18}, "interband_ε2": {"0.5 eV": 78, "0.75 eV": 57, "1 eV": 45, "1.25 eV": 32, "1.5 eV": 23, "2 eV": 17, "3 eV": 11, "5 eV": 8.8}, "plasmonic_quality_−ε1/ε2_at_633_nm": 0.18, "colour_CIELAB": {"L*": 77, "a*": 2, "b*": 3, "C*": 4}, "sunlight_absorbed_by_an_opaque_piece_percent": 41, "daylight_through_a_10_nm_film_percent": 28, "width_of_hyperbolic_range_eV": 0.0, "absorption_of_a_small_sphere_in_water_um2_per_um3": {"400 to 700 nm": 19, "700 to 1350 nm": 5.1}, "mean_interband_ε2_from_800_to_2500_nm": 46}, "ground_state": {"method": "r²SCAN", "program": "dft", "energy_above_hull_meV_per_atom": 148, "magnetic_order": "none"}, "notes_on_the_results": {"notes": ["The free electrons' plasma energy is 3.25 eV (3.3 across c and 3.2 along c). The mean ε₁ first rises through zero at 0.35 eV, but with an ε₂ of 81 that is too damped to count as a plasmon. The lowest zero that is sharp, or has little loss, is the plasmon at 12.01 eV.", "Up to 8 eV, the mean ε₂ of the transitions between bands has a local peak of 79 at 0.5 eV. It is already over 1 at 0.3 eV, the lowest energy that is looked at, so no onset is given. A clear window, in which it stays under 1 just above the plasmon, is looked for only where the plasmon lies under 5 eV.", "The absorption of a small sphere of it in water has no strong, clear peak between 0.5 and 5 eV, but rises to 45 μm² per μm³ by 5 eV. The sphere's plasmon needs ε₁ near −3.5 and a small ε₂.", "From 4.93 eV to 6.19 eV, ε₁ is negative for one polarisation and positive for another, and that is the widest of several such stretches. But to count as hyperbolic it has to be larger in size than ε₂ in both, and no such range is 0.05 eV wide. Within that stretch it comes nearest at 5.12 eV, where ε is 1.6 + 8.9i across c and −1.8 + 9.7i along c."]}, "run_times": {"this_property": ["r²SCAN single point with independent-particle optics (9 atoms, 384 k-points, 192-point k-mesh for the optics, 171 bands, k·p interpolation between the k-points): 94 s on 4 vCPUs (AMD EPYC)."]}}